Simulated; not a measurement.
{"material": "amorphous Si₈₀Al₂₀ oxide", "family": "silicate glasses and oxynitrides", "design": {"base": "Si", "second": "Al", "second_percent": 20, "third": null, "third_percent": 0, "fourth": null, "fourth_percent": 0, "nitrogen": 0}, "nominal_atomic_percent": {"Al": 6.9, "O": 65.52, "Si": 27.59}, "method": "One cell of this glass, which learned potentials quenched from the melt and DFT then relaxed. One cell's values scatter about the glass's. Springs kept the hot anions from pairing. So fast a quench leaves more disorder than a real glass has, and the composition may really crystallise or unmix. VASP then calculated the cells in r²SCAN+rVV10 at one k-point, without spin. A cell counts as relaxed if no force is over 0.15 eV/Å. A learned potential proposes how the ions follow a strain or a field, and directions in which it slides are pinned. That can leave one cell's modulus a fifth too high. The moduli are Voigt's averages, an upper bound. Neighbours are counted within 1.32 times the cation's usual distance to its three nearest anions, and their means are over the cations. The mean bond length averages each kind of bond's median. The formation energy is from the elements' crystals and molecules, whose runs had their own cutoff and k-meshes, with no correction. The electrons' responses are plain r²SCAN's. The spectrum is of independent electrons on a finer mesh, with the empty bands raised by HSE06's shift. Tauc's line is fitted where α is 30,000 to 200,000 per cm, and no gap is given where it ends well below the cells' lowest transitions. The index is at 633 nm, from ε∞ in a finite field, with that spectrum's dispersion.", "check_against_measurements": {"summary": "Against measurements on dense films and bulk glasses of oxides and oxynitrides, this method's mean error, and its root-mean-square error in a change, were: density 1% low and 5% (45 cases); Young's modulus 18% low and 21% (29 cases); index 1% high and 3% (34 cases); dielectric constant κ 3% low and 37% (76 cases); Tauc gap 13% low and 23% (31 cases, and 1 with no value). Over amorphous materials of all sorts, they were 1% high and 2% for 50 bond lengths, and 1% high and 13% for 53 coordination numbers. No formation energy or thermal conductivity was compared.", "properties": {"density": {"bar": "met", "least_change_taken_as_resolved": "12%"}, "Young's modulus": {"bar": "missed, with an error in a change of 21% (23% among films), against a bar of 11% and 64% for predicting no change", "least_change_taken_as_resolved": "26%"}, "refractive index": {"bar": "missed, with an error in a change of 4.1% among films, against a bar of 3.5% and 19% for predicting no change", "least_change_taken_as_resolved": "7%"}, "dielectric constant κ": {"bar": "missed, with an error in a change of 37% (45% among films), against a bar of 15% and 90% for predicting no change", "least_change_taken_as_resolved": "45%"}, "Tauc gap": {"bar": "missed, with an error in a change of 23%, against a bar of 9% and 39% for predicting no change", "least_change_taken_as_resolved": "26%"}, "mean bond length": {"bar": "missed, with an error in a change of 2.7% among films, against a bar of 2% and 22% for predicting no change", "least_change_taken_as_resolved": "4%"}, "mean coordination number": {"bar": "missed, with an error in a change of 13% (15% among films), against a bar of 10% and 69% for predicting no change", "least_change_taken_as_resolved": "17%"}}}, "atoms_in_the_cell": {"Al": 8, "O": 68, "Si": 28}, "density_g_per_cm3": 2.347, "youngs_modulus_gpa": 74.282, "mean_coordination": 4.028, "mean_bond_length_angstrom": 1.654, "formation_energy_ev_per_atom": -3.004, "bulk_modulus_gpa": 50.545, "shear_modulus_gpa": 29.593, "failures": [], "structure_from_the_learned_potential": {"cubic_cell_side_angstrom": 11.419, "positions_angstrom": {"Al": [[5.251, 4.995, 10.497], [5.072, 6.808, 8.462], [6.793, 9.247, 7.767], [11.101, 9.664, 10.37], [9.331, 3.288, 3.838], [1.678, 8.544, 0.34], [4.457, 4.297, 4.988], [9.746, 0.646, 3.767]], "O": [[0.204, 4.693, 5.651], [10.4, 2.094, 4.696], [6.104, 10.568, 8.59], [5.183, 4.984, 8.653], [2.144, 5.048, 1.966], [9.377, 9.094, 4.726], [10.209, 6.874, 1.002], [3.556, 0.122, 7.259], [9.134, 2.143, 7.041], [10.046, 6.65, 4.978], [8.289, 2.225, 0.041], [10.689, 3.013, 0.467], [6.296, 0.777, 10.753], [4.158, 9.671, 2.871], [5.802, 7.842, 7.051], [5.188, 7.756, 1.448], [3.994, 0.031, 9.833], [0.094, 3.111, 9.343], [0.883, 6.365, 3.806], [9.288, 2.023, 2.523], [10.212, 9.392, 7.275], [7.523, 8.18, 8.907], [2.214, 1.718, 8.833], [3.461, 7.32, 8.43], [1.472, 7.652, 1.732], [5.37, 6.915, 10.301], [3.871, 4.986, 0.046], [6.833, 1.294, 6.105], [10.988, 11.155, 2.987], [2.723, 4.382, 4.891], [6.178, 2.219, 1.56], [5.152, 3.463, 3.646], [8.45, 7.437, 2.894], [3.147, 8.953, 6.414], [3.024, 11.03, 4.778], [2.161, 6.379, 6.399], [10.233, 4.639, 3.364], [10.085, 0.014, 5.754], [3.425, 7.021, 3.276], [3.27, 8.502, 11.165], [3.603, 2.824, 1.605], [5.604, 9.575, 10.941], [4.591, 3.4, 6.452], [4.783, 2.224, 8.662], [6.216, 3.589, 10.733], [9.569, 6.872, 9.878], [8.107, 0.099, 4.11], [7.948, 7.903, 0.236], [7.635, 7.214, 5.433], [8.043, 3.405, 4.994], [5.604, 8.017, 4.18], [9.662, 9.378, 1.643], [0.415, 10.463, 9.069], [0.326, 1.823, 7.043], [0.533, 10.053, 0.532], [1.143, 10.563, 6.557], [7.744, 10.186, 6.412], [1.786, 3.39, 11.345], [1.042, 8.234, 7.793], [10.108, 0.396, 0.63], [0.399, 7.967, 10.602], [4.55, 0.891, 3.053], [0.115, 5.293, 10.775], [5.633, 10.715, 4.844], [6.963, 3.461, 7.546], [9.418, 9.492, 10.213], [1.836, 3.961, 7.476], [5.298, 5.767, 5.529]], "Si": [[10.405, 1.588, 6.25], [3.651, 1.038, 8.609], [0.3, 3.686, 10.843], [7.715, 2.649, 6.378], [10.72, 10.593, 1.528], [2.88, 4.078, 0.905], [11.062, 5.55, 4.391], [10.796, 6.684, 10.915], [6.019, 7.158, 5.486], [9.592, 1.921, 0.89], [4.337, 10.955, 3.848], [9.395, 9.983, 6.047], [4.577, 8.096, 2.925], [9.032, 7.9, 1.459], [2.005, 6.489, 2.674], [8.549, 8.141, 10.124], [5.352, 3.493, 7.812], [6.671, 2.212, 0.02], [8.862, 7.565, 4.457], [7.022, 11.372, 5.264], [2.748, 10.535, 6.281], [5.531, 10.948, 10.056], [4.873, 2.395, 2.508], [0.369, 9.687, 7.677], [4.836, 8.192, 11.329], [2.469, 7.696, 7.248], [1.128, 2.689, 8.171], [1.777, 4.832, 6.086]]}}, "structure_relaxed_by_dft": {"cubic_cell_side_angstrom": 11.393, "positions_angstrom": {"Al": [[5.243, 5.0, 10.47], [5.071, 6.793, 8.436], [6.769, 9.232, 7.74], [11.059, 9.659, 10.353], [9.301, 3.282, 3.82], [1.675, 8.531, 0.333], [4.453, 4.28, 4.983], [9.72, 0.642, 3.763]], "O": [[0.202, 4.668, 5.64], [10.369, 2.096, 4.684], [6.104, 10.563, 8.563], [5.16, 4.972, 8.631], [2.134, 5.019, 1.969], [9.362, 9.075, 4.711], [10.177, 6.847, 0.993], [3.543, 0.121, 7.238], [9.127, 2.154, 7.041], [10.024, 6.632, 4.987], [8.283, 2.225, 0.024], [10.683, 2.998, 0.469], [6.278, 0.785, 10.731], [4.141, 9.648, 2.859], [5.774, 7.837, 7.029], [5.181, 7.726, 1.44], [3.98, 0.014, 9.814], [0.084, 3.099, 9.313], [0.88, 6.352, 3.804], [9.269, 2.013, 2.514], [10.178, 9.369, 7.268], [7.477, 8.155, 8.884], [2.214, 1.715, 8.825], [3.461, 7.304, 8.414], [1.473, 7.617, 1.71], [5.37, 6.898, 10.274], [3.863, 4.999, 0.046], [6.829, 1.286, 6.111], [10.969, 11.121, 3.001], [2.723, 4.37, 4.881], [6.187, 2.216, 1.561], [5.153, 3.469, 3.635], [8.424, 7.401, 2.896], [3.134, 8.935, 6.39], [2.997, 11.017, 4.753], [2.145, 6.371, 6.381], [10.203, 4.635, 3.348], [10.048, 0.022, 5.746], [3.42, 6.995, 3.272], [3.267, 8.483, 11.13], [3.616, 2.821, 1.586], [5.608, 9.553, 10.916], [4.594, 3.364, 6.432], [4.779, 2.211, 8.657], [6.21, 3.601, 10.714], [9.536, 6.854, 9.842], [8.081, 0.098, 4.095], [7.913, 7.873, 0.237], [7.617, 7.204, 5.44], [8.023, 3.399, 4.989], [5.6, 7.995, 4.162], [9.637, 9.346, 1.644], [0.407, 10.457, 9.054], [0.347, 1.817, 7.015], [0.536, 10.026, 0.541], [1.123, 10.54, 6.531], [7.719, 10.157, 6.391], [1.796, 3.387, 11.297], [1.041, 8.223, 7.793], [10.087, 0.383, 0.631], [0.389, 7.961, 10.575], [4.543, 0.894, 3.043], [0.121, 5.283, 10.738], [5.604, 10.69, 4.845], [6.953, 3.458, 7.549], [9.38, 9.473, 10.186], [1.847, 3.957, 7.468], [5.281, 5.749, 5.528]], "Si": [[10.389, 1.593, 6.239], [3.644, 1.028, 8.593], [0.303, 3.677, 10.809], [7.705, 2.647, 6.379], [10.699, 10.558, 1.541], [2.879, 4.071, 0.894], [11.033, 5.533, 4.386], [10.768, 6.67, 10.878], [6.001, 7.143, 5.476], [9.577, 1.912, 0.883], [4.319, 10.933, 3.836], [9.37, 9.96, 6.034], [4.567, 8.073, 2.913], [9.0, 7.869, 1.459], [1.999, 6.465, 2.669], [8.512, 8.12, 10.098], [5.341, 3.48, 7.801], [6.664, 2.217, 0.015], [8.842, 7.545, 4.456], [6.999, 11.343, 5.255], [2.729, 10.516, 6.255], [5.526, 10.925, 10.032], [4.878, 2.393, 2.5], [0.361, 9.672, 7.665], [4.832, 8.171, 11.297], [2.463, 7.682, 7.235], [1.133, 2.684, 8.154], [1.775, 4.821, 6.075]]}}, "run_times": ["melt and quench on the learned potential PET-MAD-S 1.6 (with VASP's single points, to correct its pressure), 5 runs (96 to 104 atoms): 5,149 to 7,166 s each on 4 vCPUs (AMD EPYC).", "r²SCAN+rVV10 relaxation in VASP, 6 runs (96 to 104 atoms): 225 to 411 s each on 16 vCPUs (AMD EPYC, Intel Xeon).", "r²SCAN response to a field in VASP, 4 runs (96 to 104 atoms): 1,083 to 2,216 s each on 16 vCPUs (AMD EPYC).", "r²SCAN response to a field in VASP (again, by damped steps, as the Born charges had missed their sum rule), 2 runs (96 to 104 atoms): 1,310 to 2,648 s each on 16 vCPUs (AMD EPYC).", "r²SCAN+rVV10 force constants in VASP, 4 runs (96 to 104 atoms): 459 to 755 s each on 16 vCPUs (AMD EPYC).", "r²SCAN+rVV10 elastic constants in VASP, 6 runs (96 to 104 atoms): 609 to 1,223 s each on 16 vCPUs (AMD EPYC, Intel Xeon).", "HSE06 levels in VASP, 4 runs (96 to 104 atoms): 126 to 217 s each on 16 vCPUs (AMD EPYC).", "r²SCAN optical spectrum in VASP, 4 runs (96 to 104 atoms): 370 to 792 s each on 16 vCPUs (AMD EPYC, Intel Xeon).", "melt and quench on the learned potential PET-MAD-S 1.6 (104 atoms): 3,720 s on 4 vCPUs (Intel Xeon)."]}